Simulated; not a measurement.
{"formula": "FeSO4", "space_group": "Pnma", "property": "relaxed structure and ground state", "method": {"name": "HSEsol", "program": "dft", "in_general": "The crystal is relaxed with density functional theory in a plane-wave PAW code, using HSEsol, a hybrid of PBEsol with a quarter of exact exchange at short range, with spin. DFT starts from a learned potential's guess (PET-MAD or PET-OMat) where that lies near the starting structure, and from the starting structure too where the guess goes far. A few collinear magnetic orders are tried wherever a moment survives, and the relaxation keeps the starting symmetry unless such an order lowers it. All this is at 0 K, for perfectly ordered crystals, without zero-point energy, spin–orbit coupling, a Hubbard U or long-range dispersion forces. Here r²SCAN relaxes each crystal first and searches its magnetic orders. HSEsol then relaxes it again on a coarser k-mesh, and its energy is corrected to the usual mesh by the change that r²SCAN shows between the two. In HSE06, where we tested it, that leaves an error of about 2 meV per atom in an insulator, and up to 20 in a metal. Where both functionals give a crystal no moments and a gap of over 0.15 eV, and r²SCAN shows that the coarser mesh displaces its structure, that is corrected in the same way.", "caveats": ["HSEsol keeps HSE06's screening length, which HSE06's authors chose partly by its agreement with 13 solids' measured band gaps, and this crystal may have been among them."]}, "structure": {"cell": {"a": 8.66, "b": 6.728, "c": 4.78}, "sites": [["Fe", "4a", 0, 0, 0], ["S", "4c", 0.1771, 0.25, 0.476], ["O", "4c", 0.1199, 0.25, 0.7663], ["O", "4c", 0.3487, 0.25, 0.469], ["O", "8d", 0.1248, 0.0699, 0.3358]], "relaxed_in": "HSEsol", "starting_structure": "a measured one from the Crystallography Open Database", "before_relaxation": {"space_group": "Pnma", "cell": {"a": 8.704, "b": 6.801, "c": 4.787}, "sites": [["Fe", "4a", 0, 0, 0], ["S", "4c", 0.1782, 0.25, 0.4766], ["O", "4c", 0.1222, 0.25, 0.7681], ["O", "4c", 0.3496, 0.25, 0.4686], ["O", "8d", 0.1259, 0.0708, 0.3377]]}}, "values": {"volume_Å3_per_atom": 11.6, "density_g_per_cm3": 3.62, "formation_energy_eV_per_atom": -1.634, "band_gap_eV": 3.82, "least_direct_gap_eV": 3.82, "magnetic_order": "antiferromagnetic", "net_spin_moment_μB_per_formula_unit": 0.0, "largest_atomic_spin_moment_μB": 3.42}, "measured": ["Measured at an unlisted temperature: a = 8.704 Å, b = 6.801 Å and c = 4.787 Å (Weil, Acta Crystallographica E, 2007; COD 2216658). The relaxed volume is 1.7% smaller. In the measured cell, the relaxed fractional coordinates put every atom within 0.03 Å of its measured place."], "notes_on_the_results": {"notes": ["Relaxed FeSO₄: space group Pnma, 24 atoms in the primitive cell, 11.60 Å³ per atom, 3.62 g/cm³", "Neighbours: Fe has 6 O (2 at 1.99, 2 at 2.14 and 2 at 2.27 Å) [FeO₆ octahedron, uneven bonds, angles 74 to 106°]. S has 4 O (2 at 1.46, 1 at 1.47 and 1 at 1.49 Å). O1 has 1 S at 1.47 Å and 2 Fe at 2.27 Å. O2 has 1 S at 1.49 Å and 2 Fe at 2.14 Å. O3 has 1 S at 1.46 Å and 1 Fe at 1.99 Å (S–O–Fe 137°). The shortest Fe–Fe distance is 3.36 Å.", "Formation energy: −1.634 eV per atom, from ferromagnetic bcc Fe (space group Im-3m), orthorhombic S₈ (space group Fddd) and O₂ molecules.", "Magnetism: antiferromagnetic, with no net moment. Spins are parallel out to 3.36 Å, and opposed in all of the Fe–Fe pairs at 4.78 Å and in half at 4.95 Å. The spins form (001) layers 2.4 Å apart, two up and two down. The moments within atomic spheres, whose radii are about 0.4 of each atom's shortest bond and so grow with it, are Fe ±3.42, O1 ±0.03, O2 ±0.04 μB. r²SCAN searched the magnetic orders from 16 collinear starts, and its best with opposed spins was then relaxed in HSEsol, as were parallel spins. In HSEsol it lies 4.7 meV per Fe below them. In r²SCAN itself, the best order with opposed spins lies 7.7 meV per Fe below parallel spins.", "r²SCAN had relaxed the crystal to 11.81 Å³ per atom.", "Band gap (HSEsol): 3.82 eV, direct. That is in the zone of the magnetic cell, which is twice as large as the crystal's primitive cell and folds its bands. On this structure r²SCAN's gap is 1.10 eV, and direct."]}, "run_times": {"this_calculation": ["r²SCAN single point, 14 runs: from 5 s (24 atoms, 24 k-points, light settings) to 54 s (24 atoms, 144 k-points, spin-polarised) on 4 vCPUs, summing to 4.8 min.", "r²SCAN single point, 12 runs (spin-polarised): from 4 s (24 atoms, 24 k-points, light settings) to 55 s (48 atoms, 72 k-points) on 16 vCPUs, summing to 3.2 min.", "r²SCAN relaxation (24 atoms, 36 k-points, spin-polarised, 7 steps): 11 s on 16 vCPUs (AMD EPYC).", "HSEsol single point, 2 runs (48 atoms, 12 k-points, spin-polarised): 11 to 14 min each on 32 vCPUs (AMD EPYC).", "HSEsol single point, 3 runs (spin-polarised): from 4.2 min (24 atoms, 24 k-points) to 32 min (48 atoms, 3×3×3 k-mesh) on 16 vCPUs, summing to 43 min.", "PBEsol+U single point, 4 runs (spin-polarised): from 8 s (24 atoms, 12 k-points) to 18 s (48 atoms, 8 k-points) on 4 vCPUs, summing to 51 s.", "PBEsol+U search for the lowest filling of the orbitals (48 atoms, 8 k-points, spin-polarised, light settings): 74 s on 16 vCPUs (AMD EPYC).", "PBEsol+U search for the lowest filling of the orbitals (24 atoms, 12 k-points, spin-polarised, light settings): 65 s on 4 vCPUs (Intel Xeon 6975P-C).", "HSEsol relaxation (48 atoms, 12 k-points, spin-polarised, 6 steps): 26 min on 32 vCPUs (AMD EPYC).", "HSEsol relaxation (24 atoms, 24 k-points, spin-polarised, 6 steps): 15 min on 16 vCPUs (AMD EPYC).", "r²SCAN single point with band energies, 2 runs (48 atoms, 72 k-points, spin-polarised): 74 s (bands at 4 k-points) and 79 s (bands at 39 k-points) on 16 vCPUs.", "Together these used 45 vCPU-hours."]}}